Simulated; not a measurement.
{"formula": "Cs2Si2Se5", "space_group": "C2/c", "property": "effective masses", "method": {"name": "r²SCAN+rVV10 without spin–orbit coupling or phonons, as the bare bands' conductivity masses, averaged over each edge's carriers at 300 K", "program": "The DFT code and BoltzTraP2 26.3.1", "known_error": "We have no test on bands as narrow as its holes', whose masses depend strongly on the functional, and whose real carriers often hop as small polarons, while in our tests the electrons' masses of 12 semiconductors were 8% off HSE06's."}, "notes": ["A carrier's mass is the harmonic mean over directions.", "The distance to the next band is the least at one k-point, among the states within 0.1 eV of the edge.", "Coordinates of k are in the reciprocal axes of the conventional cell.", "The remaining notes are on the crystal's structure and ground state.", "The gap in r²SCAN+rVV10 is typically 20 to 30% too narrow, by our tests."], "structure": {"cell": {"a": 16.11, "b": 16.287, "c": 9.711, "beta": 107.66}, "sites": [["Cs", "8f", 0.135, 0.0704, 0.1424], ["Cs", "8f", 0.1517, 0.3638, 0.3802], ["Si", "8f", 0.0634, 0.2049, 0.6217], ["Si", "8f", 0.1059, 0.3682, 0.8994], ["Se", "4e", 0, 0.5494, 0.25], ["Se", "4e", 0, 0.8815, 0.25], ["Se", "8f", 0.0442, 0.2833, 0.0313], ["Se", "8f", 0.114, 0.1309, 0.4777], ["Se", "8f", 0.1715, 0.2842, 0.7698], ["Se", "8f", 0.2054, 0.4411, 0.0525]], "relaxed_in": "r²SCAN+rVV10", "starting_structure": "a calculated one from the Materials Project"}, "values": {"electron_mass_mₑ": 0.79, "electron_masses_by_direction_mₑ": {"along a": 0.64, "along b": 0.67, "normal to the ab plane": 1.4}, "electron_density_of_states_mass_mₑ": 0.74, "effective_density_of_conduction_states_at_300_K_per_cm3": 1.6e+19, "conduction_bottom_at": "Γ", "distance_to_the_next_conduction_band_eV": 0.0, "hole_mass_mₑ": 5.3, "hole_masses_by_direction_mₑ": {"at 7° from the normal to the bc plane": 3.2, "along b": 4.9, "at 7° from c": 19}, "hole_density_of_states_mass_mₑ": 6.2, "effective_density_of_valence_states_at_300_K_per_cm3": 3.9e+20, "valence_top_at": "near k = (0.1, 0, −0.35)", "distance_to_the_next_valence_band_eV": 0.0}, "ground_state": {"method": "r²SCAN+rVV10", "program": "dft", "energy_above_hull_meV_per_atom": 0, "magnetic_order": "none"}, "notes_on_the_results": {"notes": ["The valence band comes within 0.02 eV of its top at Γ too."]}, "run_times": {"this_property": ["r²SCAN+rVV10 single point with band energies, 7 runs (36 atoms, 12 k-points): from 15 s (bands at 16 k-points) to 3.1 min (bands at 320 k-points) on 16 vCPUs (AMD EPYC), summing to 11 min.", "BoltzTraP2, band interpolation and Boltzmann transport (36 atoms, 16 bands, 442 irreducible k-points): 7 s on 4 vCPUs (Intel Xeon).", "Together these used 2.9 vCPU-hours."]}}